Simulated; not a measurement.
{"formula": "YMn7O12", "space_group": "Im-3", "property": "electric field gradients and quadrupole couplings", "method": {"name": "r²SCAN+U (U = 1.7 eV on Mn)", "program": "dft", "known_error": "In our tests on 74 crystals, none a known magnet or with a U, 83 quadrupole couplings lay typically 10% from the measured ones, but small ones can be far off, and in four salts with nearly degenerate d orbitals Fe's Mössbauer splittings were mostly 1.6 to 3 times too large."}, "notes": ["The gradients are for atoms at rest. Vzz is the tensor's principal value of largest size. A coupling is the size of eQVzz/h, for the isotope's tabulated quadrupole moment Q (Stone, IAEA, INDC(NDS)-0833, 2021). A site's number counts its element's sites in the structure's order.", "The gradients are those of the magnetic state, whose order, uneven filling of the orbitals or slight distortion can give a site a gradient or an asymmetry that the structure's symmetry forbids. Where it makes a site's atoms differ, the largest is given. An NQR line leaves out the hyperfine field of that order, which would split it.", "The remaining notes are on the crystal's structure and ground state.", "r²SCAN+U can choose the wrong magnetic order, or give one to a crystal that really has none."], "caution": "Some of these results are doubtful; see the notes after them.", "structure": {"cell": {"a": 7.433}, "sites": [["Y", "2a", 0, 0, 0], ["Mn", "6b", 0, 0.5, 0.5], ["Mn", "8c", 0.25, 0.25, 0.25], ["O", "24g", 0, 0.1734, 0.3047]], "relaxed_in": "r²SCAN+U (U = 1.7 eV on Mn)", "starting_structure": "a calculated one from the Open Quantum Materials Database"}, "values": {"sites": {"Y": {"Vzz_1e21_V_per_m2": 0.0}, "Mn1": {"Vzz_1e21_V_per_m2": 10.6, "asymmetry": 0.38, "Vzz_axis": "along ⟨100⟩", "isotope": "55Mn", "quadrupole_coupling_size_MHz": 84.8, "highest_NQR_line_MHz": 24.8}, "Mn2": {"Vzz_1e21_V_per_m2": -0.5, "asymmetry": 0.0, "Vzz_axis": "along ⟨111⟩", "isotope": "55Mn", "quadrupole_coupling_size_MHz": 3.99, "highest_NQR_line_MHz": 1.2}, "O": {"Vzz_1e21_V_per_m2": -6.26, "asymmetry": 0.47, "isotope": "17O", "quadrupole_coupling_size_MHz": 3.88, "highest_NQR_line_MHz": 1.12}}}, "ground_state": {"method": "r²SCAN+U", "program": "dft", "energy_above_hull_meV_per_atom": 48, "magnetic_order": "ferromagnetic", "kind_of_order_is_decided_in_this_method": false}, "notes_on_the_results": {"notes": ["By Löwdin's projections, Mn1's d orbitals hold 5.03 electrons, and dxy + dx²−y² − (dxz + dyz)/2 − dz² is −0.20, with z along the axis of Vzz; Mn2's d orbitals hold 5.05 electrons, and dxy + dx²−y² − (dxz + dyz)/2 − dz² is −0.01, with z along the axis of Vzz. These counts move charge from anions to cations, so they compare only between sites with like neighbours, and to about 0.03 electron. A positive imbalance makes Vzz more positive, but uneven p orbitals, which aren't counted, often outweigh it.", "At O, a coarser mesh of k-points may change the gradient by up to a quarter, or by 0.04 × 10²¹ V/m² where it is small.", "The remaining notes are on the crystal's structure and ground state.", "The Mn ions lie on a symmetry axis and, by a rough count from the net moment, may have their d level partly filled, and no run started from a Jahn–Teller distortion that alternates from ion to ion. So r²SCAN+U could have missed a gap that needs such a distortion, or an order of the orbitals or charges.", "The electrons with a U may settle in several states, and this is the lowest that a search found in this cell.", "The crystal comes out as a metal with its U, which suits insulators: a U favours moments, and an order of charges or orbitals that would open a gap can be missed."]}, "run_times": {"this_property": ["r²SCAN+U single point with electric field gradients, 2 runs (20 atoms, spin-polarised): 16 s (8×8×8 k-mesh) and 24 s (864 k-points) on 16 vCPUs (AMD EPYC).", "r²SCAN+U single point (20 atoms, 8×8×8 k-mesh, spin-polarised): 21 s on 16 vCPUs (AMD EPYC).", "Together these used 16 vCPU-minutes."]}}